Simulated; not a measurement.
{"series": "Responses to fields and strains: AlN with 12 X on cation sites and 12 Si on cation sites, in a cell of 48 formula units, stress-free", "what_changes": "the element X", "about": "These values are gathered from the members' own records, and the series may have further members that aren't given here. A pair of members is compared in the methods that have both. The methods disagree on it if two put it in opposite orders, each by more than any stated margin, and it's otherwise too close to tell if one is within that margin. Signs are counted likewise. A percentage is null where the mean size is within the margin. Agreement between methods doesn't show that they're right.", "quantities": [{"quantity": "the wurtzite phase's static permittivity along c", "methods_and_checks": ["DFT, for one domain at 0 K, from structures that the learned potential PET-MAD proposed. Each functional has its own relaxations. Against measurements, the static permittivity of stress-free cells in r²SCAN+rVV10 had errors of −35 to +15% (9 values) in AlN and its alloys."], "members": [{"member": "Mg", "r²SCAN+rVV10": 9.44, "r²SCAN": 9.47, "PBEsol": 10.13, "LDA": 9.85, "HSE06": 9.41}, {"member": "Ca", "r²SCAN+rVV10": 12.37, "r²SCAN": 13.09, "PBEsol": 12.61, "LDA": 12.27, "HSE06": 12.39}, {"member": "Zn", "r²SCAN+rVV10": 9.86, "r²SCAN": 9.92, "PBEsol": 10.54, "LDA": 10.21, "HSE06": 9.79}, {"member": "Be", "r²SCAN+rVV10": 10.03, "r²SCAN": 10.08, "PBEsol": 10.63, "LDA": 10.34, "HSE06": 9.99}, {"member": "Sr", "note": "No value in r²SCAN+rVV10. It had 1 of its 24 columns turn over."}], "agreement": {"margin": 0.05, "all methods": {"on_each_member's_sign": {"agree": 4, "disagree": 0}, "on_each_pair's_order": {"agree": 6, "disagree": 0}}, "r²SCAN against r²SCAN+rVV10": {"on_each_member's_sign": {"agree": 4, "disagree": 0}, "on_each_pair's_order": {"agree": 6, "disagree": 0}, "mean_difference": 0.215, "mean_absolute_difference_as_percent_of_the_mean_size": 2.1, "mean_absolute_difference_in_changes_between_members_as_percent_of_their_mean_size": 23.2}, "PBEsol against r²SCAN+rVV10": {"on_each_member's_sign": {"agree": 4, "disagree": 0}, "on_each_pair's_order": {"agree": 6, "disagree": 0}, "mean_difference": 0.553, "mean_absolute_difference_as_percent_of_the_mean_size": 5.3, "mean_absolute_difference_in_changes_between_members_as_percent_of_their_mean_size": 16.0}, "LDA against r²SCAN+rVV10": {"on_each_member's_sign": {"agree": 4, "disagree": 0}, "on_each_pair's_order": {"agree": 6, "disagree": 0}, "mean_difference": 0.243, "mean_absolute_difference_as_percent_of_the_mean_size": 2.8, "mean_absolute_difference_in_changes_between_members_as_percent_of_their_mean_size": 17.5}, "HSE06 against r²SCAN+rVV10": {"on_each_member's_sign": {"agree": 4, "disagree": 0}, "on_each_pair's_order": {"agree": 6, "disagree": 0}, "mean_difference": -0.03, "mean_absolute_difference_as_percent_of_the_mean_size": 0.4, "mean_absolute_difference_in_changes_between_members_as_percent_of_their_mean_size": 3.1}}}, {"quantity": "the wurtzite phase's e33, in C/m²", "methods_and_checks": ["DFT, for one domain at 0 K, from structures that the learned potential PET-MAD proposed. Each functional has its own relaxations. Against measurements, the constants e of stress-free cells in r²SCAN+rVV10 had errors of −13 to +24% (14 values) in AlN and its alloys."], "members": [{"member": "Mg", "r²SCAN+rVV10": 1.48, "r²SCAN": 1.42, "PBEsol": 1.54, "LDA": 1.61, "HSE06": 1.48}, {"member": "Ca", "r²SCAN+rVV10": 1.0, "r²SCAN": 0.7, "PBEsol": 1.34, "LDA": 1.44, "HSE06": 0.95}, {"member": "Zn", "r²SCAN+rVV10": 1.09, "r²SCAN": 1.04, "PBEsol": 1.15, "LDA": 1.2, "HSE06": 1.1}, {"member": "Be", "r²SCAN+rVV10": 1.09, "r²SCAN": 1.03, "PBEsol": 1.23, "LDA": 1.31, "HSE06": 1.13}, {"member": "Sr", "note": "No value in r²SCAN+rVV10. It had 1 of its 24 columns turn over."}], "agreement": {"margin": 0.015, "all methods": {"on_each_member's_sign": {"agree": 4, "disagree": 0}, "on_each_pair's_order": {"agree": 3, "disagree": 2, "too_close_to_tell": 1}}, "r²SCAN against r²SCAN+rVV10": {"on_each_member's_sign": {"agree": 4, "disagree": 0}, "on_each_pair's_order": {"agree": 5, "disagree": 0, "too_close_to_tell": 1}, "mean_difference": -0.118, "mean_absolute_difference_as_percent_of_the_mean_size": 10.1, "mean_absolute_difference_in_changes_between_members_as_percent_of_their_mean_size": 52.1}, "PBEsol against r²SCAN+rVV10": {"on_each_member's_sign": {"agree": 4, "disagree": 0}, "on_each_pair's_order": {"agree": 3, "disagree": 2, "too_close_to_tell": 1}, "mean_difference": 0.15, "mean_absolute_difference_as_percent_of_the_mean_size": 12.9, "mean_absolute_difference_in_changes_between_members_as_percent_of_their_mean_size": 63.9}, "LDA against r²SCAN+rVV10": {"on_each_member's_sign": {"agree": 4, "disagree": 0}, "on_each_pair's_order": {"agree": 3, "disagree": 2, "too_close_to_tell": 1}, "mean_difference": 0.225, "mean_absolute_difference_as_percent_of_the_mean_size": 19.3, "mean_absolute_difference_in_changes_between_members_as_percent_of_their_mean_size": 75.0}, "HSE06 against r²SCAN+rVV10": {"on_each_member's_sign": {"agree": 4, "disagree": 0}, "on_each_pair's_order": {"agree": 5, "disagree": 0, "too_close_to_tell": 1}, "mean_difference": 0.0, "mean_absolute_difference_as_percent_of_the_mean_size": 2.1, "mean_absolute_difference_in_changes_between_members_as_percent_of_their_mean_size": 19.4}}}, {"quantity": "the wurtzite phase's d33 with its plane clamped, in pm/V", "methods_and_checks": ["DFT, for one domain at 0 K, from structures that the learned potential PET-MAD proposed. Each functional has its own relaxations. Against measurements, the constants d of stress-free cells in r²SCAN+rVV10 had errors of −22 to +28% (9 values) in AlN and its alloys."], "members": [{"member": "Mg", "r²SCAN+rVV10": 4.39, "r²SCAN": 4.25, "PBEsol": 4.96, "LDA": 4.94, "HSE06": 4.43}, {"member": "Ca", "r²SCAN+rVV10": 3.78, "r²SCAN": 2.78, "PBEsol": 5.39, "LDA": 5.48, "HSE06": 3.66}, {"member": "Zn", "r²SCAN+rVV10": 2.74, "r²SCAN": 2.63, "PBEsol": 3.07, "LDA": 3.04, "HSE06": 2.82}, {"member": "Be", "r²SCAN+rVV10": 2.64, "r²SCAN": 2.51, "PBEsol": 3.2, "LDA": 3.25, "HSE06": 2.76}, {"member": "Sr", "note": "No value in r²SCAN+rVV10. It had 1 of its 24 columns turn over."}], "agreement": {"margin": 0.05, "all methods": {"on_each_member's_sign": {"agree": 4, "disagree": 0}, "on_each_pair's_order": {"agree": 4, "disagree": 2}}, "r²SCAN against r²SCAN+rVV10": {"on_each_member's_sign": {"agree": 4, "disagree": 0}, "on_each_pair's_order": {"agree": 6, "disagree": 0}, "mean_difference": -0.345, "mean_absolute_difference_as_percent_of_the_mean_size": 10.2, "mean_absolute_difference_in_changes_between_members_as_percent_of_their_mean_size": 42.6}, "PBEsol against r²SCAN+rVV10": {"on_each_member's_sign": {"agree": 4, "disagree": 0}, "on_each_pair's_order": {"agree": 4, "disagree": 2}, "mean_difference": 0.767, "mean_absolute_difference_as_percent_of_the_mean_size": 22.7, "mean_absolute_difference_in_changes_between_members_as_percent_of_their_mean_size": 61.2}, "LDA against r²SCAN+rVV10": {"on_each_member's_sign": {"agree": 4, "disagree": 0}, "on_each_pair's_order": {"agree": 4, "disagree": 2}, "mean_difference": 0.79, "mean_absolute_difference_as_percent_of_the_mean_size": 23.3, "mean_absolute_difference_in_changes_between_members_as_percent_of_their_mean_size": 67.7}, "HSE06 against r²SCAN+rVV10": {"on_each_member's_sign": {"agree": 4, "disagree": 0}, "on_each_pair's_order": {"agree": 6, "disagree": 0}, "mean_difference": 0.03, "mean_absolute_difference_as_percent_of_the_mean_size": 2.7, "mean_absolute_difference_in_changes_between_members_as_percent_of_their_mean_size": 12.1}}}, {"quantity": "the wurtzite phase's thickness coupling kt², in %", "methods_and_checks": ["DFT, for one domain at 0 K, from structures that the learned potential PET-MAD proposed. Each functional has its own relaxations. Against measurements, the coupling of stress-free cells in r²SCAN+rVV10 had errors of −4 to +94% (7 values) in AlN and its alloys."], "members": [{"member": "Mg", "r²SCAN+rVV10": 7.2, "r²SCAN": 6.7, "PBEsol": 7.8, "LDA": 8.4, "HSE06": 7.3}, {"member": "Ca", "r²SCAN+rVV10": 3.3, "r²SCAN": 1.7, "PBEsol": 6.1, "LDA": 6.8, "HSE06": 3.1}, {"member": "Zn", "r²SCAN+rVV10": 3.3, "r²SCAN": 3.0, "PBEsol": 3.6, "LDA": 3.9, "HSE06": 3.5}, {"member": "Be", "r²SCAN+rVV10": 3.1, "r²SCAN": 2.8, "PBEsol": 4.0, "LDA": 4.5, "HSE06": 3.4}, {"member": "Sr", "note": "No value in r²SCAN+rVV10. It had 1 of its 24 columns turn over."}], "agreement": {"margin": 0.15, "all methods": {"on_each_member's_sign": {"agree": 4, "disagree": 0}, "on_each_pair's_order": {"agree": 3, "disagree": 3}}, "r²SCAN against r²SCAN+rVV10": {"on_each_member's_sign": {"agree": 4, "disagree": 0}, "on_each_pair's_order": {"agree": 4, "disagree": 1, "too_close_to_tell": 1}, "mean_difference": -0.675, "mean_absolute_difference_as_percent_of_the_mean_size": 16.0, "mean_absolute_difference_in_changes_between_members_as_percent_of_their_mean_size": 33.3}, "PBEsol against r²SCAN+rVV10": {"on_each_member's_sign": {"agree": 4, "disagree": 0}, "on_each_pair's_order": {"agree": 4, "disagree": 1, "too_close_to_tell": 1}, "mean_difference": 1.15, "mean_absolute_difference_as_percent_of_the_mean_size": 27.2, "mean_absolute_difference_in_changes_between_members_as_percent_of_their_mean_size": 63.4}, "LDA against r²SCAN+rVV10": {"on_each_member's_sign": {"agree": 4, "disagree": 0}, "on_each_pair's_order": {"agree": 4, "disagree": 1, "too_close_to_tell": 1}, "mean_difference": 1.68, "mean_absolute_difference_as_percent_of_the_mean_size": 39.6, "mean_absolute_difference_in_changes_between_members_as_percent_of_their_mean_size": 72.4}, "HSE06 against r²SCAN+rVV10": {"on_each_member's_sign": {"agree": 4, "disagree": 0}, "on_each_pair's_order": {"agree": 3, "disagree": 1, "too_close_to_tell": 2}, "mean_difference": 0.1, "mean_absolute_difference_as_percent_of_the_mean_size": 4.7, "mean_absolute_difference_in_changes_between_members_as_percent_of_their_mean_size": 13.0}}}, {"quantity": "the wurtzite phase's C33, in GPa", "methods_and_checks": ["DFT, for one domain at 0 K, from structures that the learned potential PET-MAD proposed. Each functional has its own relaxations. Against measurements, the stiffness of stress-free cells in r²SCAN+rVV10 had errors of −16 to +14% (19 values) in AlN and its alloys."], "members": [{"member": "Mg", "r²SCAN+rVV10": 336.0, "r²SCAN": 335.0, "PBEsol": 310.0, "LDA": 326.0, "HSE06": 335.0}, {"member": "Ca", "r²SCAN+rVV10": 263.0, "r²SCAN": 252.0, "PBEsol": 249.0, "LDA": 262.0, "HSE06": 259.0}, {"member": "Zn", "r²SCAN+rVV10": 398.0, "r²SCAN": 395.0, "PBEsol": 373.0, "LDA": 395.0, "HSE06": 392.0}, {"member": "Be", "r²SCAN+rVV10": 414.0, "r²SCAN": 412.0, "PBEsol": 386.0, "LDA": 404.0, "HSE06": 410.0}, {"member": "Sr", "note": "No value in r²SCAN+rVV10. It had 1 of its 24 columns turn over."}], "agreement": {"margin": 1.5, "all methods": {"on_each_member's_sign": {"agree": 4, "disagree": 0}, "on_each_pair's_order": {"agree": 6, "disagree": 0}}, "r²SCAN against r²SCAN+rVV10": {"on_each_member's_sign": {"agree": 4, "disagree": 0}, "on_each_pair's_order": {"agree": 6, "disagree": 0}, "mean_difference": -4.25, "mean_absolute_difference_as_percent_of_the_mean_size": 1.2, "mean_absolute_difference_in_changes_between_members_as_percent_of_their_mean_size": 6.0}, "PBEsol against r²SCAN+rVV10": {"on_each_member's_sign": {"agree": 4, "disagree": 0}, "on_each_pair's_order": {"agree": 6, "disagree": 0}, "mean_difference": -23.2, "mean_absolute_difference_as_percent_of_the_mean_size": 6.6, "mean_absolute_difference_in_changes_between_members_as_percent_of_their_mean_size": 8.3}, "LDA against r²SCAN+rVV10": {"on_each_member's_sign": {"agree": 4, "disagree": 0}, "on_each_pair's_order": {"agree": 6, "disagree": 0}, "mean_difference": -6.0, "mean_absolute_difference_as_percent_of_the_mean_size": 1.7, "mean_absolute_difference_in_changes_between_members_as_percent_of_their_mean_size": 6.6}, "HSE06 against r²SCAN+rVV10": {"on_each_member's_sign": {"agree": 4, "disagree": 0}, "on_each_pair's_order": {"agree": 6, "disagree": 0}, "mean_difference": -3.75, "mean_absolute_difference_as_percent_of_the_mean_size": 1.1, "mean_absolute_difference_in_changes_between_members_as_percent_of_their_mean_size": 2.9}}}]}